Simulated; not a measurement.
{"formula": "NdScO3", "space_group": "Pnma", "property": "the elastic constants, and the bulk, shear and Young's moduli, in a hybrid", "method": {"name": "small strains in a hybrid, starting from the crystal as relaxed in B3LYP", "program": "dft", "run_in": "B3LYP", "as_run": ["The DFT code strained the relaxed crystal in B3LYP. Its stresses are corrected for a coarse k-mesh by runs of r²SCAN."], "in_general": "The crystal is strained slightly along each independent direction, in the hybrid that relaxed it and its own magnetic order. Each cell's atoms are relaxed on a coarse k-mesh, and r²SCAN's change of stress on a fine one corrects for that, except in a magnetic or correlated insulator, or where a strain nearly closes r²SCAN's gap. The moduli are Hill's means at 0 K. The DFT code relaxes the crystal and each strained cell's atoms, and gives the stresses. Our own scripts combine them and fit the constants.", "caveats": ["Our PAW files hold the 4f electrons of Nd in the core, as those of a trivalent ion, so its 4f moments and levels are left out unless a method treats that shell by name."]}, "notes": ["The DFT code strained the relaxed crystal in B3LYP. Its stresses are corrected for a coarse k-mesh by runs of r²SCAN."], "values": {"bulk_modulus_in_GPa": 165, "shear_modulus_in_GPa": 86, "Young's_modulus_in_GPa": 220}, "structure": {"cell": {"a": 5.841, "b": 8.09, "c": 5.614}, "sites": [["Nd", "4c", 0.0561, 0.25, 0.4842], ["Sc", "4a", 0, 0, 0], ["O", "4c", 0.4583, 0.25, 0.6095], ["O", "8d", 0.2003, 0.5579, 0.6996]], "relaxed_in": "B3LYP", "starting_structure": "a measured one from the Crystallography Open Database"}, "notes_on_the_results": {"notes": ["Elastic constants in GPa (atoms relaxed under strains of about 1%, x along a and y in the plane of a and b): C₁₁ = 284, C₁₂ = 112, C₁₃ = 118, C₂₂ = 244, C₂₃ = 108, C₃₃ = 289, C₄₄ = 88.4, C₅₅ = 81.2, C₆₆ = 105.", "A polycrystal, by Hill's mean: bulk modulus 165 GPa, shear modulus 86.3 GPa, Young's modulus 220 GPa, Poisson's ratio 0.28.", "Held at the hybrid's lattice and not its own, and with its atoms relaxed, r²SCAN gives a bulk modulus of 158 GPa and a shear modulus of 84.3 GPa."]}, "run_times": {"this_calculation": ["r²SCAN relaxation in a fixed cell for the elastic constants, 7 runs (20 atoms, 72 k-points): from 14 s (4 steps) to 30 s (5 steps) on 16 vCPUs, summing to 2.7 min.", "B3LYP relaxation in a fixed cell for the elastic constants, 6 runs (20 atoms, 18 k-points): from 82 s (3 steps) to 2.3 min (5 steps) on 16 vCPUs (AMD EPYC), summing to 12 min.", "r²SCAN single point for the elastic constants, 12 runs (20 atoms): from 7 s (18 k-points) to 23 s (72 k-points) on 4 vCPUs, summing to 2.8 min.", "Together these used 4.0 vCPU-hours."]}}